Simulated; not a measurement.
{"formula": "Pd4Pt2In", "space_group": "C2/m", "property": "orbital make-up of the electronic states", "method": {"name": "r²SCAN, with Löwdin's projections of the states", "program": "our DFT code", "known_error": "In our tests on 61 crystals, our DFT code and VASP agreed within 0.05 eV on a centre and 1 point on a share nine times in ten, but another choice of orbitals often changes a share by 10 to 60% of itself, and typically moves a centre by 0.1 eV, or by 0.3 for an early metal's d and 0.7 for a metal's p."}, "notes": ["Our DFT code projects the states on free atoms' orbitals, made orthogonal by Löwdin's method, and our own script averages over energy, so counts and shares are approximate.", "A shell's centre is the mean energy of the middle 80% of its filled states, over all its element's atoms, and its marks are the means around their 10% and 90% points. Its count includes its share of the bonds, so a formally empty shell has one too.", "Energies are from the Fermi level, and states are counted down to −12 eV, or −17 for In 5s and In 5p. A shell may have gaps between its marks, so its centre is a mean and needn't be a level. Weight in a distant band can pull a mark far out, and the centre too.", "Densities of states are of both spins, and are converged to about 5%, except beside narrow peaks and in dips. Those at the Fermi level are averaged over about 0.1 eV, so beside a steep edge they take in its tail.", "The rest of the states lies in shells that aren't named, such as most elements' outer s, or in no orbital, as between the atoms. Most metals' empty p shells aren't projected on, so their neighbours' counts and shares take in part of that weight.", "These states are calculated without spin–orbit coupling, which would split In 5p and Pt 5d."], "structure": {"cell": {"a": 8.728, "b": 3.96, "c": 6.382, "beta": 99.07}, "sites": [["Pd", "4i", 0.287, 0, 0.8558], ["Pd", "4i", 0.4286, 0, 0.2897], ["Pt", "4i", 0.1438, 0, 0.4319], ["In", "2a", 0, 0, 0]], "relaxed_in": "r²SCAN", "starting_structure": "a calculated one from the Alexandria database"}, "values": {"filled_shells": {"Pd 4d": {"electrons_per_atom": 9.3, "centre_eV": -2.58, "lower_mark_eV": -4.8, "upper_mark_eV": -0.6}, "Pt 5d": {"electrons_per_atom": 9.0, "centre_eV": -2.95, "lower_mark_eV": -5.2, "upper_mark_eV": -0.5}, "In 5s": {"electrons_per_atom": 1.1, "centre_eV": -6.44, "lower_mark_eV": -8.0, "upper_mark_eV": -2.0}, "In 5p": {"electrons_per_atom": 2.0, "centre_eV": -3.75, "lower_mark_eV": -6.0, "upper_mark_eV": -1.1}}, "states_at_the_fermi_level_per_eV_per_atom": 0.81, "mean_states_per_eV_per_atom_in_ranges_from_the_fermi_level": {"−1.5 to 0 eV": 1.47, "−0.3 to 0 eV": 1.22, "0 to 0.3 eV": 0.61, "0 to 1.5 eV": 0.38}, "shares_at_the_fermi_level_percent": {"Pd 4d": 50, "Pt 5d": 40, "In 5p": 3, "In 5s": 1, "the rest": 5}, "states_at_the_fermi_level_per_eV_per_atom_of_its_element": {"Pd 4d": 0.71, "Pt 5d": 1.14, "In 5s": 0.077, "In 5p": 0.15}}, "ground_state": {"method": "r²SCAN", "program": "our DFT code", "energy_above_hull_meV_per_atom": 0, "magnetic_order": "none"}, "notes_on_the_results": {"notes": ["Within 1.5 eV of the Fermi level the density of states, per eV and atom and averaged over about 0.1 eV, is highest (1.88) at −1.45 eV. Within 1.5 eV of the Fermi level it is lowest (0.29) at +1.20 eV."]}, "run_times": {"this_property": ["Our DFT code, r²SCAN single point with density of states (7 atoms, 600 k-points, 3,564-point k-mesh for the density of states): 35 s on 16 vCPUs (AMD EPYC)."]}}